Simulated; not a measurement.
{"formula": "Y3Pd4Zn4", "space_group": "Immm", "property": "optical response and colour of a metal", "method": {"name": "r²SCAN", "program": "our DFT code", "known_error": "In our tests on 21 metals, its reflectance near 633 nm missed the measured one by 4 percentage points in the median, but by 19 to 28 in copper, TiN and AuAl₂, and in an earlier test by 38 in VN."}, "notes": ["The spectrum is that of independent particles, without local fields or spin–orbit coupling. The free electrons' damping isn't calculated, but taken as 0.1 eV. The transitions between bands are smeared by 0.1 eV, and their lifetimes, which would smooth peaks and dips, are left out.", "A reflectance is a flat surface's at normal incidence, and the colour is that of its mirror reflection in daylight. They and ε are means over polarisations. The film is free-standing and has that mean ε, and the sunlight is AM1.5G. The sphere is far smaller than the wavelength, and a value for a range is a mean over photon energy.", "The lowest plasmon is taken as the first energy at which ε₁ rises through zero with an ε₂ under 2, or under 5 if that zero is sharp. The strongest peak of energy loss can lie far higher. Over 8 eV ε₁ often grazes zero, so the plasmon can be many eV wide, and another zero could have counted. Its energy hasn't been tested against measurement."], "structure": {"cell": {"a": 4.069, "b": 7.235, "c": 14.029}, "sites": [["Y", "2a", 0, 0, 0], ["Y", "4j", 0.5, 0, 0.3722], ["Pd", "4h", 0, 0.1935, 0.5], ["Pd", "4i", 0, 0, 0.2176], ["Zn", "8l", 0, 0.3059, 0.3272]], "relaxed_in": "r²SCAN", "starting_structure": "a calculated one from the Alexandria database"}, "values": {"unscreened_plasma_energy_of_free_electrons_eV": 3.93, "least_unscreened_plasma_energy_over_polarisations_eV": 3.38, "polarisation_of_plasmon_and_onset": "along a", "lowest_plasmon_eV": 12.41, "interband_onset_eV": null, "reflectance_percent": {"450 nm": 49, "550 nm": 62, "633 nm": 67, "650 nm": 68}, "permittivity_at_633_nm": {"ε1": -11, "ε2": 15}, "interband_ε2": {"0.5 eV": 113, "0.75 eV": 82, "1 eV": 45, "1.25 eV": 34, "1.5 eV": 25, "2 eV": 14, "3 eV": 9.4, "5 eV": 4.2}, "plasmonic_quality_−ε1/ε2_at_633_nm": 0.77, "colour_CIELAB": {"L*": 83, "a*": 0, "b*": 11, "C*": 11}, "sunlight_absorbed_by_an_opaque_piece_percent": 33, "daylight_through_a_10_nm_film_percent": 33, "width_of_hyperbolic_range_eV": 0.0, "absorption_of_a_small_sphere_in_water_um2_per_um3": {"400 to 700 nm": 23, "700 to 1350 nm": 4.0}, "mean_interband_ε2_from_800_to_2500_nm": 57}, "ground_state": {"method": "r²SCAN", "program": "our DFT code", "energy_above_hull_meV_per_atom": 31, "magnetic_order": "none"}, "repeats": [{"of": "a metal's optical spectrum", "report": ["Where the record gives no value, any figure that this repeat has for it isn't a value either.", "Optical spectrum by independent particles, in VASP with r²SCAN, on the structure that r²SCAN relaxed in our DFT code, without local fields or spin–orbit coupling. It takes from our DFT code what the highest bands add to ε₁. The free electrons' damping isn't calculated, but taken as 0.1 eV. VASP smears the transitions by 0.25 eV, against 0.1 in our DFT code, so more of the lowest ones' absorption can show at 0.5 eV.", "The free electrons' plasma energy is 3.89 eV (4.8 along a, 3.4 along b and 3.3 along c). The plasmon is given for light polarised along a, where the crystal conducts best. With the other transitions, the lowest plasmon lies at 12.43 eV, where that polarisation's ε₁ rises through zero and ε₂, with the free electrons' part, is 1.0.", "The transitions between bands give a mean ε₂ of 103 at 0.5 eV, 50 at 1 eV, 14 at 2 eV, 9.3 at 3 eV and 4.4 at 5 eV. For light polarised along a, their ε₂ is already over 1 at 0.3 eV, the lowest energy that is looked at, so no onset is given. A clear window, in which it stays under 1 just above the plasmon, is looked for only where the plasmon lies under 5 eV.", "At 633 nm (1.96 eV) the mean ε is −11 + 15i, so that −ε₁/ε₂ is 0.73, and a flat surface reflects 67%, as a mean over polarisations. By axis it reflects 69% along a, 64% along b and 67% along c, a contrast of 5 points.", "It reflects 50% at 450 nm, 61% at 550 nm and 67% at 650 nm. In daylight that is a lightness L* of 83, with a* = 0 (red is positive and green negative) and b* = 10 (yellow is positive and blue negative), for a chroma of 10.", "An opaque piece absorbs 33% of sunlight (AM1.5G), and a free film 10 nm thick, with its ε averaged over directions, would pass 32% of daylight.", "A sphere of it in water, far smaller than the wavelength, has a cross-section for absorption, in μm² for each μm³, of 23 from 400 to 700 nm and 4.0 from 700 to 1350 nm, as means over photon energy. It has no strong, clear peak between 0.5 and 5 eV, but rises to 106 by 5 eV. The sphere's plasmon needs ε₁ near −3.5 and a small ε₂.", "From 800 to 2500 nm the transitions between bands give a mean ε₂ of 55. Within that range their ε₂ is 103 at 0.5 eV, 79 at 0.75 eV, 50 at 1 eV, 34 at 1.25 eV and 25 at 1.5 eV.", "From 0.33 eV to 0.45 eV, ε₁ is negative for one polarisation and positive for another. But to count as hyperbolic it has to be larger in size than ε₂ in both, and no such range is 0.05 eV wide. Within that stretch it comes nearest at 0.39 eV, where ε is −72 + 106i along a, −7.2 + 141i along b and 2.9 + 150i along c.", "These values are from the mean of the spectra on several k-meshes, whose plasma energies are 3.8, 3.9 and 4.0 eV."]}], "notes_on_the_results": {"notes": ["The free electrons' plasma energy is 3.93 eV (4.8 along a, 3.4 along b and 3.5 along c). The plasmon is given for light polarised along a, where the crystal conducts best. That polarisation's ε₁ first rises through zero at 7.34 eV, but with an ε₂ of 2.9 that is too damped to count as a plasmon. With such a loss a zero counts only if its width is under a fifth of its energy, and this one's width is 3.18 eV. The lowest zero that is sharp, or has little loss, is the plasmon at 12.41 eV.", "For light polarised along a, the ε₂ of the transitions between bands is already over 1 at 0.3 eV, the lowest energy that is looked at, so no onset is given. A clear window, in which it stays under 1 just above the plasmon, is looked for only where the plasmon lies under 5 eV.", "At 633 nm, depending on the polarisation, it reflects 70% along a, 66% along b and 66% along c, a contrast of 5 points by the unrounded values.", "Between 0.5 and 5 eV, a small sphere of it in water absorbs with its most prominent peak at 4.96 eV, where its cross-section for each volume is 112 μm² per μm³ and ε is −2.3 + 3.8i for the polarisation that absorbs most. The sphere's plasmon needs ε₁ near −3.5 and a small ε₂.", "From 7.68 eV to 8 eV, the highest that is looked at, ε₁ is negative for one polarisation and positive for another, and that is the widest of several such stretches. But to count as hyperbolic it has to be larger in size than ε₂ in both, and no such range is 0.05 eV wide. Within that stretch it comes nearest at 7.92 eV, where ε is 0.10 + 3.5i along a, −0.61 + 3.5i along b and −0.64 + 3.1i along c."]}, "run_times": {"this_property": ["Our DFT code, r²SCAN single point with independent-particle optics (11 atoms, 288 k-points, 144-point k-mesh for the optics, 175 bands, k·p interpolation between the k-points): 2.2 min on 4 vCPUs (AMD EPYC)."]}}